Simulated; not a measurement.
{"formula": "PdSe2", "space_group": "P2_1/c", "property": "point defect", "of": {"defect": "Se vacancy"}, "method": {"name": "HSE06 supercell at one k-point, with the atoms held where r²SCAN+rVV10 left them after a search in PBEsol, and corrected for its size", "program": "VASP 6.6.1, with our DFT code for the band gap and the permittivities, and pydefect 0.10.1 for the correction", "known_error": "Seven anion vacancies' levels were 0.5 eV from measured ones on average."}, "notes": ["Charges from +2 to −4 were calculated, in a supercell of 48 atoms whose images lie 10.1 Å apart. There, at one mean-value k-point, away from Γ, VASP relaxed 21 defect structures with PBEsol, and then, with r²SCAN+rVV10, the best at each charge that the defect held. A relaxation stops, often at its first step in the second functional, once it is predicted to gain under 4 meV more in the first or 8 meV in the second, and that gain is counted. One that runs out of steps may have up to 50 meV left. The size correction (after Kumagai and Oba) uses a static permittivity of 9.0 to 18.1 by axis."], "caution": "The crystal's structure or ground state is in some doubt; see the notes after the results.", "values": {"host_band_gap_eV": 1.04, "stable_charges": [0, -1], "transition_levels": [{"charges": "0/-1", "above_valence_band_eV": 0.74, "below_conduction_band_eV": 0.3}]}, "structure": {"cell": {"a": 4.176, "b": 5.723, "c": 5.88, "beta": 110.62}, "sites": [["Pd", "2a", 0, 0, 0], ["Se", "4e", 0.191, 0.1098, 0.6658]], "relaxed_in": "r²SCAN+rVV10", "starting_structure": "a calculated one from the Alexandria database"}, "ground_state": {"method": "r²SCAN+rVV10", "program": "our DFT code", "energy_above_hull_meV_per_atom": 10, "magnetic_order": "none"}, "notes_on_the_results": {"notes": ["VASP then ran HSE06 on five of the defect's structures and on the perfect cell, with the atoms held. Those are the states that were stable in r²SCAN or might become so, and the hybrid hasn't tested any other charge. The valence-band top is the perfect cell's highest level, moved by r²SCAN's step from its k-point to the true top, and the gap of 1.0 eV is HSE06's by our DFT code.", "As the Fermi level rises through the gap, the defect's charge goes from 0 to −1. (0/−1) lies 0.74 eV above the valence-band top and 0.30 eV below the conduction-band bottom. No positive state was found to be stable in the gap (though the crossing (+1/0) lies only 0.19 eV inside the valence band).", "Counting from the valence-band top, the study from r²SCAN+rVV10's energies, in the same gap, has (0/−1) at 0.74 eV; (−1/−2) at 1.00 eV.", "At a charge of 0, its nearest Se (at first 2.40 Å away) moves about 0.75 Å inwards, and its 2 nearest Pd (at first 2.45 Å away) move by up to 0.3 Å outwards and 0.1 Å inwards. At a charge of −1, with one unpaired electron and 48% of the atoms' spin on one Pd, its nearest Se (at first 2.40 Å away) moves about 0.75 Å inwards, and its 2 nearest Pd (at first 2.45 Å away) move by up to 0.3 Å outwards and 0.1 Å inwards.", "The remaining notes are on the crystal's structure and ground state.", "The crystal lies 10 meV per atom above another structure of this formula, one built by analogy with a form of PtSe₂, in space group P-3m1.", "In r²SCAN+rVV10, a gap as narrow as this crystal's is often half the real one, or less."]}, "run_times": {"this_property": ["Our DFT code, r²SCAN single point, 2 runs (6 atoms): 7 s (72 k-points) and 16 s (320 k-points) on 4 vCPUs (AMD EPYC).", "Our DFT code, r²SCAN single point with band energies (6 atoms, 162 k-points, bands at 277 k-points): 10 s on 16 vCPUs (AMD EPYC).", "Our DFT code, r²SCAN single point with band energies, 2 runs (6 atoms, 162 k-points): 10 s (bands at 15 k-points) and 12 s (bands at 44 k-points) on 4 vCPUs (AMD EPYC).", "Our DFT code, HSE06 single point with band energies (6 atoms, 126 k-points, bands at 8 k-points): 2.4 min on 16 vCPUs (Intel Xeon).", "Our DFT code, r²SCAN single point with band energies (6 atoms, 160 k-points, bands at 4 k-points): 16 s on 4 vCPUs (Intel Xeon).", "Our DFT code, r²SCAN DFPT Γ-point phonons, permittivity and Born charges with their ground state (6 atoms, 320 k-points, further k-points of its own for the field's response): 1.8 min on 16 vCPUs (Intel Xeon).", "pydefect, finite-size charge corrections, 28 runs: 2 to 4 s each on 4 vCPUs, summing to 66 s.", "Its runs, timed or not, include those on the perfect crystal, and the semilocal search for the defect's structures."]}}